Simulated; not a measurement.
{"formula": "Mg2PtBi", "space_group": "P4/mmm", "property": "Bader charges", "method": {"name": "r²SCAN, with Bader's analysis of the density", "program": "our DFT code", "known_error": "In our tests on over 100 crystals, our DFT code's and VASP's mean charges of an element differed by 0.01 e in the median, and by about 0.3 e at most, in perchlorates, where our DFT code's match a calculation with all the electrons."}, "notes": ["A Bader charge is not an oxidation state: in a salt it's usually smaller, and in an alloy it also counts how the atoms share the space.", "Our own script averages the atoms' charges, and gives any maximum of the density on a bond between two like atoms of a non-metal or metalloid to those atoms.", "Electrons between the atoms, as in an electride, count as an atom's unless the density has a maximum there.", "The values leave out spin–orbit coupling."], "values": {"mean_charges_e": {"Mg": 1.58, "Pt": -2.32, "Bi": -0.84}, "mean_basin_volumes_Å3": {"Mg": 6.5, "Pt": 33.5, "Bi": 37.5}}, "structure": {"cell": {"a": 3.254, "c": 7.947}, "sites": [["Mg", "2g", 0, 0, 0.1862], ["Pt", "1c", 0.5, 0.5, 0], ["Bi", "1d", 0.5, 0.5, 0.5]], "relaxed_in": "r²SCAN", "starting_structure": "a calculated one from the Alexandria database"}, "ground_state": {"method": "r²SCAN", "program": "our DFT code", "energy_above_hull_meV_per_atom": 104, "magnetic_order": "none"}, "run_times": {"this_property": ["Our DFT code, r²SCAN single point with Bader charges (4 atoms, 2,400 k-points): 20 s on 4 vCPUs (Intel Xeon)."]}}